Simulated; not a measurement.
{"formula": "Ca3AgZn", "space_group": "P2_1/m", "property": "electric field gradients and quadrupole couplings", "method": {"name": "r²SCAN", "program": "dft", "known_error": "In our tests on 74 crystals, 83 quadrupole couplings of various elements lay typically 10% from the measured ones, and within 25% four times in five, though small ones can be far off."}, "notes": ["The gradients are for atoms at rest. Vzz is the tensor's principal value of largest size. A coupling is the size of eQVzz/h, for the isotope's tabulated quadrupole moment Q (Stone, IAEA, INDC(NDS)-0833, 2021). A site's number counts its element's sites in the structure's order."], "caution": "Some of these results are doubtful; see the notes after them.", "structure": {"cell": {"a": 8.356, "b": 4.249, "c": 8.759, "beta": 110.21}, "sites": [["Ca", "2e", 0.0863, 0.25, 0.223], ["Ca", "2e", 0.3124, 0.25, 0.927], ["Ca", "2e", 0.6409, 0.25, 0.4117], ["Ag", "2e", 0.6381, 0.25, 0.7994], ["Zn", "2e", 0.0526, 0.25, 0.5748]], "relaxed_in": "r²SCAN", "starting_structure": "a calculated one from the Alexandria database"}, "values": {"sites": {"Ca1": {"Vzz_1e21_V_per_m2": 1.61, "asymmetry": 0.16, "isotope": "43Ca", "quadrupole_coupling_size_MHz": 1.59, "highest_NQR_line_MHz": 0.339}, "Ca2": {"Vzz_1e21_V_per_m2": -1.11, "asymmetry": 0.95, "isotope": "43Ca", "quadrupole_coupling_size_MHz": 1.09, "highest_NQR_line_MHz": 0.212}, "Ca3": {"Vzz_1e21_V_per_m2": 1.65, "asymmetry": 0.71, "isotope": "43Ca", "quadrupole_coupling_size_MHz": 1.63, "highest_NQR_line_MHz": 0.331}, "Ag": {"Vzz_1e21_V_per_m2": -2.77, "asymmetry": 0.58}, "Zn": {"Vzz_1e21_V_per_m2": -2.17, "asymmetry": 0.16, "Vzz_axis": "along b", "isotope": "67Zn", "quadrupole_coupling_size_MHz": 6.41, "highest_NQR_line_MHz": 1.91}}}, "ground_state": {"method": "r²SCAN", "program": "dft", "energy_above_hull_meV_per_atom": 13, "magnetic_order": "none"}, "notes_on_the_results": {"notes": ["At Zn, a coarser mesh of k-points changes the gradient by 24%.", "At Ca1, Ca2, Ca3 and Ag, a coarser mesh of k-points may change the gradient by up to a quarter, or by 0.04 × 10²¹ V/m² where it is small.", "Where the asymmetry is near 1, Vzz's sign and axis say little."]}, "run_times": {"this_property": ["r²SCAN single point with electric field gradients, 2 runs (10 atoms): 23 s (672 k-points) and 35 s (1,400 k-points) on 16 vCPUs (AMD EPYC)."]}}